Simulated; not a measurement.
{"material": "amorphous Al₂Zr₂O₇ on monolayer WSe₂", "family": "amorphous insulators on monolayer channels", "design": {"channel": "WSe2", "host": "Al", "guest": "Zr", "share": 0.5, "nitrogen": 0}, "what": "one periodic stack of amorphous Al₂Zr₂O₇ and monolayer WSe₂, with two interfaces", "formula": "Al24W12Zr24H8O88Se24", "method": "A stack is periodic, with one perfect trigonal prismatic sheet of 12 formula units between the two faces of a film of the insulator. The film was melted and quenched alone by the learned potential PET-MAD, with every mass set to 25 u, and four hydrogens on each face, which extra anions balance (two H₂O in an oxide). Restraints kept it within 21 Å, the anions apart, and each hydrogen on an anion near its face. That potential, with D3's dispersion, laid the sheet on the film and set the stack's height. Then r²SCAN+rVV10 relaxed its atoms for up to about eight steps at Γ, and r²SCAN at one other k-point lined up the sheet and the film's middle by the potentials at their atoms. The insulator's edges are medians over 6 cells of the glass alone, which PET-MAD quenched and r²SCAN relaxed. They are from PBE0 with 1/ε∞ of exact exchange, in one snapshot of PET-MAD's zero-point and 300 K vibrations. The sheet is cut from the 2H crystal, as r²SCAN+rVV10 relaxes that. Its edges are the free sheet's in HSE06, each moved as spin–orbit coupling moves r²SCAN's. The code is our DFT code, but for the crystal, the spin–orbit shifts and the glass's ε∞, which are VASP's.", "check_against_measurements": {"summary": "This method failed its check, against 20 barriers for holes by photoemission on MoS₂ and WS₂ of one or more layers. A change of insulator was 1.31 eV off (root mean square), where 0.5 was allowed and predicting no change gives 1.28. The values were 1.0 eV off, and the worst, one each of TiO₂ and ZnO, 2.5 eV. Three changes of channel on silica were 0.95 eV off, against 0.57. Six conduction edges by internal photoemission were from 0.4 eV too low to 1.4 eV too high. These figures are from before hydrogen was tethered to the anions in the melt. The channel's gap, which the barrier for electrons subtracts, is unchecked, as are the density, the permittivity and the bonds.", "properties": {}}, "caveats": ["The barriers rest on the dipoles of the film's faces, which the potential and the assumed amount of hydrogen set, and the standard errors leave that out. The potential feels no long-range field, and nothing keeps a film unpolarised. So a stack's barriers are for the film's middle, between faces whose own can differ by 2 eV. An insulator that is grown on a sheet may meet it quite differently, and its screening of the sheet's gap isn't included.", "A stack has a gap if r²SCAN gives it over 0.3 eV at its one k-point. The others are averaged in, and the mean is unsound if they are the majority.", "By our own rule, a cell is partly crystallised if its cations' strongest Bragg peak is over half a perfect crystal's. Glassy ones have 0.15 to 0.4 of it, and some lie between.", "The hybrid's gaps of these glasses can miss those of real films by about 2 eV either way. Silica's is 9.9 eV against a measured 8.9 (Afanas'ev and Stesmans, 2000).", "The quick quench leaves defects in some films, such as molecules of water, or silicon with under four anions."], "this_stack": {"electron_barrier_ev": 1.178, "hole_barrier_ev": 3.392, "r2scan_gap_at_one_k_point_ev": 2.253}, "mean_of_all_stacks": {"electron_barrier_ev": 1.216, "hole_barrier_ev": 3.355, "percent_with_a_gap": 100.0}, "partly_crystallised": false, "strongest_bragg_peak_of_the_cations": 0.173, "closest_pair_across_without_hydrogen": {"atoms": "Se–O", "angstrom": 2.89}, "hydrogens_on_no_anion": 0, "oxygens_with_two_or_more_hydrogens": 0, "quench_ps": 14.1, "structure_from_learned_potential": {"lattice_angstrom": [[11.424, 0.0, 0.0], [-5.712, 9.894, 0.0], [0.0, 0.0, 25.552]], "sites_fractional": [["W", 0.1708, 0.6539, 0.0459], ["Se", 0.8384, 0.3202, 0.9801], ["Se", 0.8367, 0.3203, 0.1105], ["W", 0.3385, 0.9868, 0.0457], ["Se", 0.0049, 0.655, 0.9805], ["Se", 0.0033, 0.6528, 0.1109], ["W", 0.1716, 0.1542, 0.046], ["Se", 0.8343, 0.8173, 0.9828], ["Se", 0.8363, 0.8189, 0.1116], ["W", 0.3373, 0.4876, 0.046], ["Se", 0.0035, 0.1531, 0.9815], ["Se", 0.0043, 0.1541, 0.111], ["W", 0.5035, 0.8202, 0.0459], ["Se", 0.1709, 0.4875, 0.9808], ["Se", 0.1705, 0.4874, 0.1111], ["W", 0.5041, 0.3198, 0.0448], ["Se", 0.1717, 0.9869, 0.9815], ["Se", 0.1716, 0.9872, 0.1109], ["W", 0.6685, 0.6519, 0.0466], ["Se", 0.3369, 0.3207, 0.9805], ["Se", 0.3389, 0.3209, 0.1105], ["W", 0.8364, 0.9863, 0.0467], ["Se", 0.5041, 0.6538, 0.9809], ["Se", 0.5033, 0.6536, 0.1114], ["W", 0.671, 0.1537, 0.0451], ["Se", 0.3377, 0.8201, 0.9806], ["Se", 0.3373, 0.8205, 0.1111], ["W", 0.8382, 0.4866, 0.045], ["Se", 0.5039, 0.1529, 0.9796], ["Se", 0.5049, 0.1545, 0.1104], ["W", 0.004, 0.8197, 0.0463], ["Se", 0.6708, 0.4878, 0.9801], ["Se", 0.6713, 0.4849, 0.1096], ["W", 0.0042, 0.3212, 0.0459], ["Se", 0.6713, 0.9862, 0.9808], ["Se", 0.6699, 0.9875, 0.111], ["O", 0.9807, 0.9321, 0.8887], ["Zr", 0.7465, 0.4591, 0.5758], ["O", 0.5091, 0.4573, 0.4064], ["O", 0.052, 0.8097, 0.8041], ["Al", 0.7988, 0.0083, 0.4551], ["O", 0.4218, 0.4783, 0.577], ["Al", 0.0119, 0.96, 0.6101], ["O", 0.2915, 0.9933, 0.8325], ["O", 0.3372, 0.686, 0.6999], ["Zr", 0.1213, 0.0178, 0.8333], ["O", 0.6362, 0.5587, 0.2173], ["O", 0.7322, 0.0432, 0.5909], ["O", 0.6713, 0.2161, 0.4291], ["O", 0.9061, 0.9468, 0.4751], ["Al", 0.5664, 0.4766, 0.8018], ["Al", 0.33, 0.0297, 0.57], ["Zr", 0.4591, 0.7596, 0.4486], ["O", 0.7872, 0.783, 0.7605], ["Zr", 0.1037, 0.6444, 0.5655], ["Al", 0.2205, 0.8352, 0.7963], ["O", 0.2284, 0.4722, 0.7768], ["Zr", 0.1211, 0.9935, 0.3818], ["Zr", 0.738, 0.7987, 0.3484], ["Zr", 0.3836, 0.6065, 0.6393], ["O", 0.5054, 0.9655, 0.8671], ["O", 0.1259, 0.137, 0.4331], ["O", 0.0273, 0.4456, 0.526], ["O", 0.8038, 0.6129, 0.4329], ["Al", 0.5702, 0.6281, 0.5525], ["O", 0.0501, 0.1126, 0.338], ["Al", 0.5837, 0.9677, 0.7322], ["O", 0.6978, 0.8563, 0.8551], ["O", 0.1322, 0.019, 0.5582], ["Zr", 0.8892, 0.7701, 0.4952], ["Zr", 0.5174, 0.1289, 0.8344], ["Zr", 0.2287, 0.0396, 0.6961], ["Al", 0.0731, 0.504, 0.4592], ["Al", 0.0003, 0.5892, 0.6758], ["O", 0.6814, 0.6686, 0.4985], ["O", 0.9242, 0.6352, 0.535], ["O", 0.1618, 0.4131, 0.4508], ["O", 0.5899, 0.4068, 0.5068], ["O", 0.1513, 0.7094, 0.6439], ["O", 0.7744, 0.1701, 0.3132], ["O", 0.0996, 0.871, 0.4514], ["Zr", 0.3923, 0.3375, 0.6407], ["O", 0.405, 0.2273, 0.7037], ["O", 0.0239, 0.4813, 0.7175], ["O", 0.5336, 0.8161, 0.7685], ["O", 0.9048, 0.1587, 0.4924], ["Al", 0.5982, 0.0567, 0.6204], ["O", 0.9584, 0.2974, 0.6332], ["Zr", 0.1459, 0.2881, 0.3865], ["O", 0.9811, 0.3278, 0.8064], ["O", 0.6824, 0.1998, 0.6651], ["O", 0.4309, 0.6179, 0.5008], ["O", 0.9208, 0.8394, 0.3754], ["O", 0.9435, 0.0578, 0.6361], ["O", 0.7747, 0.326, 0.7549], ["Zr", 0.8699, 0.2598, 0.7042], ["O", 0.3081, 0.148, 0.3665], ["Al", 0.0873, 0.2423, 0.6417], ["O", 0.9395, 0.05, 0.8012], ["Zr", 0.8152, 0.3191, 0.3752], ["Al", 0.2285, 0.8441, 0.4767], ["O", 0.1919, 0.2139, 0.8464], ["Zr", 0.0804, 0.1235, 0.5092], ["O", 0.9623, 0.4953, 0.4119], ["O", 0.8928, 0.6385, 0.7054], ["O", 0.7914, 0.9946, 0.3866], ["O", 0.9188, 0.5105, 0.6162], ["O", 0.5429, 0.0879, 0.7603], ["O", 0.248, 0.404, 0.652], ["O", 0.7855, 0.6586, 0.313], ["Al", 0.6415, 0.7587, 0.7983], ["O", 0.1152, 0.8031, 0.3475], ["Zr", 0.252, 0.4498, 0.5269], ["Al", 0.7441, 0.8945, 0.6052], ["Al", 0.3122, 0.8358, 0.6736], ["Zr", 0.6027, 0.2931, 0.7185], ["O", 0.7069, 0.2504, 0.8588], ["O", 0.4971, 0.5895, 0.7944], ["O", 0.5017, 0.5427, 0.6773], ["Al", 0.0909, 0.5161, 0.783], ["Al", 0.4543, 0.5716, 0.3709], ["Zr", 0.5543, 0.0853, 0.4854], ["O", 0.183, 0.6697, 0.4798], ["O", 0.6941, 0.6031, 0.5947], ["O", 0.3551, 0.6438, 0.3909], ["O", 0.2347, 0.6868, 0.7977], ["O", 0.2635, 0.889, 0.7312], ["Zr", 0.9115, 0.6411, 0.3661], ["Al", 0.6257, 0.5376, 0.2844], ["Zr", 0.8661, 0.6488, 0.7871], ["O", 0.318, 0.4008, 0.3488], ["Zr", 0.8877, 0.2495, 0.5587], ["O", 0.9493, 0.531, 0.8152], ["O", 0.8655, 0.8612, 0.5703], ["O", 0.2862, 0.2952, 0.5025], ["O", 0.3953, 0.9069, 0.452], ["O", 0.387, 0.1098, 0.4963], ["O", 0.5377, 0.373, 0.3061], ["O", 0.407, 0.2204, 0.5837], ["Al", 0.3693, 0.6483, 0.7678], ["O", 0.7521, 0.8273, 0.6681], ["O", 0.0952, 0.2628, 0.5649], ["O", 0.0268, 0.2128, 0.7138], ["O", 0.6026, 0.7299, 0.408], ["O", 0.2539, 0.5914, 0.5803], ["O", 0.8001, 0.9533, 0.2898], ["Zr", 0.7053, 0.6259, 0.6759], ["Al", 0.4237, 0.3202, 0.3553], ["O", 0.1297, 0.0775, 0.7557], ["O", 0.0298, 0.9089, 0.6735], ["Zr", 0.1169, 0.2666, 0.7874], ["O", 0.1994, 0.1682, 0.6467], ["Zr", 0.9061, 0.978, 0.7173], ["Al", 0.8853, 0.1035, 0.3345], ["O", 0.734, 0.2827, 0.5456], ["O", 0.6316, 0.9514, 0.4754], ["O", 0.6595, 0.4958, 0.7425], ["Al", 0.6334, 0.5276, 0.455], ["O", 0.2242, 0.8508, 0.546], ["O", 0.4982, 0.0399, 0.5658], ["O", 0.6319, 0.4019, 0.6478], ["O", 0.5582, 0.6366, 0.3147], ["O", 0.5689, 0.7529, 0.5936], ["O", 0.9702, 0.2747, 0.3669], ["O", 0.8156, 0.4578, 0.3326], ["O", 0.511, 0.3014, 0.8051], ["O", 0.5013, 0.9291, 0.6689], ["Al", 0.84, 0.3519, 0.8197], ["O", 0.3062, 0.9761, 0.6377], ["Al", 0.4228, 0.2726, 0.5177], ["O", 0.7632, 0.049, 0.7244], ["O", 0.7149, 0.5865, 0.8369], ["H", 0.1931, 0.794, 0.3407], ["H", 0.5637, 0.4841, 0.1992], ["H", 0.693, 0.1156, 0.2939], ["H", 0.8383, 0.9438, 0.2577], ["H", 0.5694, 0.9347, 0.8726], ["H", 0.7601, 0.8413, 0.8755], ["H", 0.9626, 0.9963, 0.9061], ["H", 0.8583, 0.0165, 0.8227]]}, "structure_after_r2scan": {"lattice_angstrom": [[11.424, 0.0, 0.0], [-5.712, 9.894, 0.0], [0.0, 0.0, 25.552]], "sites_fractional": [["W", 0.151, 0.621, 0.0413], ["Se", 0.8193, 0.288, 0.9761], ["Se", 0.8171, 0.2876, 0.107], ["W", 0.3187, 0.9537, 0.0414], ["Se", 0.9843, 0.6212, 0.9757], ["Se", 0.9839, 0.6205, 0.1067], ["W", 0.152, 0.1212, 0.0417], ["Se", 0.8139, 0.7836, 0.9776], ["Se", 0.8167, 0.7858, 0.1076], ["W", 0.3177, 0.4543, 0.0414], ["Se", 0.984, 0.1217, 0.9774], ["Se", 0.9848, 0.1207, 0.1071], ["W", 0.4842, 0.787, 0.0415], ["Se", 0.1506, 0.454, 0.9761], ["Se", 0.1515, 0.455, 0.107], ["W", 0.4838, 0.2868, 0.041], ["Se", 0.1526, 0.9541, 0.9769], ["Se", 0.1516, 0.9538, 0.1068], ["W", 0.6488, 0.6188, 0.0423], ["Se", 0.3175, 0.2877, 0.9758], ["Se", 0.3185, 0.288, 0.1069], ["W", 0.8169, 0.9529, 0.0422], ["Se", 0.4843, 0.6205, 0.976], ["Se", 0.4832, 0.6202, 0.1073], ["W", 0.6517, 0.1212, 0.041], ["Se", 0.3179, 0.7869, 0.9757], ["Se", 0.3177, 0.7871, 0.1068], ["W", 0.8177, 0.4538, 0.0412], ["Se", 0.4845, 0.1209, 0.9754], ["Se", 0.4848, 0.1207, 0.1064], ["W", 0.9837, 0.787, 0.0416], ["Se", 0.6507, 0.454, 0.9758], ["Se", 0.6495, 0.4511, 0.1061], ["W", 0.9843, 0.2883, 0.0421], ["Se", 0.6518, 0.9539, 0.9764], ["Se", 0.6504, 0.9543, 0.1069], ["O", 0.9752, 0.9245, 0.8872], ["Zr", 0.749, 0.4648, 0.5772], ["O", 0.5171, 0.4768, 0.4061], ["O", 0.0565, 0.8156, 0.8036], ["Al", 0.8034, 0.0202, 0.4571], ["O", 0.426, 0.4843, 0.5774], ["Al", 0.0187, 0.967, 0.6127], ["O", 0.2939, 0.9973, 0.8344], ["O", 0.3384, 0.6902, 0.7004], ["Zr", 0.1232, 0.0205, 0.8361], ["O", 0.6673, 0.5939, 0.2189], ["O", 0.7373, 0.0509, 0.5922], ["O", 0.6823, 0.2267, 0.4305], ["O", 0.9017, 0.9513, 0.4795], ["Al", 0.5697, 0.4808, 0.8029], ["Al", 0.3336, 0.0372, 0.5718], ["Zr", 0.4633, 0.7732, 0.4514], ["O", 0.7894, 0.787, 0.7606], ["Zr", 0.1089, 0.652, 0.5662], ["Al", 0.2245, 0.84, 0.798], ["O", 0.2305, 0.4755, 0.7779], ["Zr", 0.1217, 0.0027, 0.3829], ["Zr", 0.7431, 0.8131, 0.3504], ["Zr", 0.3883, 0.6138, 0.64], ["O", 0.5106, 0.9642, 0.8607], ["O", 0.1131, 0.1342, 0.4357], ["O", 0.0347, 0.4542, 0.5256], ["O", 0.8103, 0.6203, 0.4351], ["Al", 0.5741, 0.6351, 0.5531], ["O", 0.0562, 0.1202, 0.3384], ["Al", 0.586, 0.9738, 0.7335], ["O", 0.6973, 0.8592, 0.8541], ["O", 0.1375, 0.0261, 0.5602], ["Zr", 0.8948, 0.7781, 0.4969], ["Zr", 0.5187, 0.1311, 0.8359], ["Zr", 0.2338, 0.0467, 0.6992], ["Al", 0.0845, 0.5148, 0.4591], ["Al", 0.0027, 0.5928, 0.6762], ["O", 0.6856, 0.6768, 0.4992], ["O", 0.9283, 0.6426, 0.5371], ["O", 0.1737, 0.4249, 0.4509], ["O", 0.5919, 0.4137, 0.5068], ["O", 0.1536, 0.7159, 0.6447], ["O", 0.7942, 0.1909, 0.3126], ["O", 0.1017, 0.8783, 0.454], ["Zr", 0.3952, 0.344, 0.6421], ["O", 0.4101, 0.2335, 0.7037], ["O", 0.0272, 0.4865, 0.7183], ["O", 0.5355, 0.8194, 0.7678], ["O", 0.91, 0.1689, 0.4951], ["Al", 0.6031, 0.0637, 0.6219], ["O", 0.9629, 0.3029, 0.6353], ["Zr", 0.1608, 0.2941, 0.3877], ["O", 0.9823, 0.3317, 0.807], ["O", 0.6878, 0.2065, 0.6664], ["O", 0.4351, 0.6255, 0.5018], ["O", 0.926, 0.8518, 0.3795], ["O", 0.9477, 0.0639, 0.6372], ["O", 0.7787, 0.3321, 0.7565], ["Zr", 0.8737, 0.2648, 0.7065], ["O", 0.3034, 0.1831, 0.3713], ["Al", 0.0914, 0.2485, 0.6437], ["O", 0.9415, 0.0531, 0.8022], ["Zr", 0.8276, 0.3307, 0.3769], ["Al", 0.2339, 0.8547, 0.4783], ["O", 0.19, 0.2158, 0.85], ["Zr", 0.0798, 0.1279, 0.512], ["O", 0.9737, 0.5085, 0.4123], ["O", 0.8961, 0.6435, 0.7056], ["O", 0.799, 0.0094, 0.3886], ["O", 0.9225, 0.512, 0.6165], ["O", 0.5462, 0.0953, 0.7605], ["O", 0.253, 0.4103, 0.6531], ["O", 0.7886, 0.6696, 0.3184], ["Al", 0.6424, 0.7617, 0.7976], ["O", 0.1204, 0.8175, 0.349], ["Zr", 0.2572, 0.4569, 0.5272], ["Al", 0.75, 0.9023, 0.6065], ["Al", 0.3147, 0.8419, 0.6748], ["Zr", 0.6066, 0.2991, 0.7205], ["O", 0.707, 0.2554, 0.8596], ["O", 0.4992, 0.5928, 0.7948], ["O", 0.5058, 0.5491, 0.678], ["Al", 0.0935, 0.52, 0.7841], ["Al", 0.4601, 0.5933, 0.3709], ["Zr", 0.5631, 0.0997, 0.4879], ["O", 0.1904, 0.6803, 0.4812], ["O", 0.697, 0.6089, 0.5955], ["O", 0.3618, 0.6653, 0.3921], ["O", 0.2376, 0.6908, 0.7986], ["O", 0.2691, 0.8953, 0.7329], ["Zr", 0.9174, 0.6506, 0.3683], ["Al", 0.6336, 0.5568, 0.2843], ["Zr", 0.8696, 0.6539, 0.7882], ["O", 0.3256, 0.4257, 0.3486], ["Zr", 0.8942, 0.2616, 0.5607], ["O", 0.9526, 0.536, 0.8159], ["O", 0.8724, 0.867, 0.573], ["O", 0.2862, 0.2986, 0.5021], ["O", 0.4006, 0.9194, 0.4539], ["O", 0.3919, 0.1182, 0.4975], ["O", 0.5407, 0.3908, 0.3039], ["O", 0.4095, 0.2281, 0.5844], ["Al", 0.3707, 0.6519, 0.7686], ["O", 0.7554, 0.8337, 0.6692], ["O", 0.1004, 0.2716, 0.5669], ["O", 0.03, 0.2172, 0.7155], ["O", 0.6071, 0.7468, 0.4093], ["O", 0.2578, 0.5977, 0.5813], ["O", 0.8085, 0.9663, 0.2918], ["Zr", 0.7096, 0.6321, 0.6769], ["Al", 0.4316, 0.3464, 0.3544], ["O", 0.1391, 0.0892, 0.7587], ["O", 0.0344, 0.9169, 0.6766], ["Zr", 0.1196, 0.2696, 0.7901], ["O", 0.2026, 0.1734, 0.6487], ["Zr", 0.9087, 0.983, 0.7186], ["Al", 0.8953, 0.1166, 0.3363], ["O", 0.736, 0.2879, 0.5457], ["O", 0.6364, 0.964, 0.4775], ["O", 0.664, 0.5024, 0.7436], ["Al", 0.6386, 0.5369, 0.4558], ["O", 0.2298, 0.8587, 0.5476], ["O", 0.5023, 0.0483, 0.5677], ["O", 0.6386, 0.4095, 0.649], ["O", 0.5661, 0.6564, 0.3147], ["O", 0.5737, 0.7604, 0.5943], ["O", 0.9827, 0.2835, 0.3714], ["O", 0.8214, 0.4673, 0.3349], ["O", 0.515, 0.3056, 0.8042], ["O", 0.5042, 0.935, 0.6699], ["Al", 0.8425, 0.357, 0.8215], ["O", 0.3082, 0.9829, 0.6395], ["Al", 0.4247, 0.28, 0.5184], ["O", 0.7657, 0.0541, 0.7257], ["O", 0.7188, 0.5912, 0.8378], ["H", 0.1963, 0.8063, 0.3403], ["H", 0.6542, 0.5201, 0.1969], ["H", 0.7188, 0.1457, 0.2893], ["H", 0.8411, 0.9564, 0.2584], ["H", 0.5709, 0.9288, 0.8666], ["H", 0.7502, 0.8361, 0.8769], ["H", 0.9436, 0.98, 0.9034], ["H", 0.8602, 0.0167, 0.8238]]}, "definitions": "The barrier for holes is the channel's valence edge less the insulator's, and that for electrons is the insulator's conduction edge less the channel's. By our own rule, the glass's valence edge passes over one filled level for every 20 anions, which in oxides usually puts it 0.2 to 0.7 eV under the highest, and with nitrogen can put it further. Its conduction edge passes over up to as many empty levels that are spread over fewer than ten atoms.", "run_times": ["r²SCAN and HSE06 on the channel in our DFT code, 2 runs (3 to 12 atoms): 24 to 45 s each on 16 vCPUs (AMD EPYC, Intel Xeon).", "melt, quench and vibrations of the glass with PET-MAD, 6 runs (110 atoms): 1,083 to 4,447 s each on 4 vCPUs (AMD EPYC, Intel Xeon).", "r²SCAN relaxation of the glass in our DFT code, 6 runs (110 atoms): 102 to 348 s each on 16 vCPUs (AMD EPYC, Intel Xeon).", "levels of the glass in our DFT code, once with HSE06 and twice with dielectric-dependent PBE0, 6 runs (110 atoms): 188 to 1,112 s each on 16 vCPUs (AMD EPYC, Intel Xeon).", "melt and quench of the film with PET-MAD, 16 runs (144 atoms): 2,240 to 4,421 s each on 4 vCPUs (AMD EPYC).", "relaxation of the sheet on the film with PET-MAD and D3, 16 runs (180 atoms): 433 to 781 s each on 4 vCPUs (AMD EPYC).", "r²SCAN+rVV10 relaxation of the stack in our DFT code, 16 runs (180 atoms): 71 to 317 s each on 16 vCPUs (AMD EPYC, Intel Xeon)."]}